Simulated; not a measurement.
{"formula": "RbPaOS2", "space_group": "P2_1/m", "property": "electric field gradients and quadrupole couplings", "method": {"name": "r²SCAN+rVV10", "program": "dft", "known_error": "In our tests on 74 crystals, 83 quadrupole couplings of various elements lay typically 10% from the measured ones, and within 25% four times in five, though small ones can be far off."}, "notes": ["The gradients are for atoms at rest. Vzz is the tensor's principal value of largest size. A coupling is the size of eQVzz/h, for the isotope's tabulated quadrupole moment Q (Stone, IAEA, INDC(NDS)-0833, 2021). A site's number counts its element's sites in the structure's order. The gradients are calculated with harder PAW data than usual, which can change the gradients at elements other than Pa by about a tenth.", "Spin–orbit coupling is left out, which can move the gradients at and beside Pa. In our tests it moved some heavy elements' by next to nothing, and Bi's in Bi₂Se₃ by over half.", "The remaining notes are on the crystal's structure and ground state.", "Few compounds of Pa have been made, so a missing competing phase is likelier than usual.", "The gap in r²SCAN+rVV10 is typically 20 to 30% too narrow, by our tests.", "With spin–orbit coupling a gap in r²SCAN+rVV10 is usually too narrow, so it needn't be nearer the real one than the gap without."], "caution": "Some of these results are doubtful; see the notes after them.", "values": {"sites": {"Rb": {"Vzz_1e21_V_per_m2": 3.05, "asymmetry": 0.31, "isotope": "87Rb", "quadrupole_coupling_size_MHz": 9.86, "highest_NQR_line_MHz": 5.01}, "Pa": {"Vzz_1e21_V_per_m2": -16.3, "asymmetry": 0.77, "Vzz_axis": "along b"}, "O": {"Vzz_1e21_V_per_m2": -2.26, "asymmetry": 0.11, "isotope": "17O", "quadrupole_coupling_size_MHz": 1.4, "highest_NQR_line_MHz": 0.419}, "S1": {"Vzz_1e21_V_per_m2": 0.95, "asymmetry": 0.96, "isotope": "33S", "quadrupole_coupling_size_MHz": 1.59, "highest_NQR_line_MHz": 0.909}, "S2": {"Vzz_1e21_V_per_m2": -0.89, "asymmetry": 0.44, "isotope": "33S", "quadrupole_coupling_size_MHz": 1.49, "highest_NQR_line_MHz": 0.769}}}, "structure": {"cell": {"a": 7.701, "b": 4.134, "c": 8.853, "beta": 105.75}, "sites": [["Rb", "2e", 0.1973, 0.25, 0.3101], ["Pa", "2e", 0.3085, 0.25, 0.8208], ["O", "2e", 0.0572, 0.25, 0.7656], ["S", "2e", 0.6592, 0.25, 0.3639], ["S", "2e", 0.6762, 0.25, 0.9615]], "relaxed_in": "r²SCAN+rVV10", "starting_structure": "a calculated one from the Alexandria database"}, "ground_state": {"method": "r²SCAN+rVV10", "program": "dft", "energy_above_hull_meV_per_atom": 56, "magnetic_order": "none"}, "notes_on_the_results": {"notes": ["Where the asymmetry is near 1, Vzz's sign and axis say little."]}, "run_times": {"this_property": ["r²SCAN+rVV10 single point with electric field gradients (10 atoms, 144 k-points, 800 eV cutoff): 38 s on 16 vCPUs (Intel Xeon)."]}}